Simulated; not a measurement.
{"formula": "LaTa3O9", "space_group": "C2/m", "property": "Seebeck coefficient against doping and temperature", "of": {"carriers": "holes"}, "method": {"name": "Boltzmann equation at a constant relaxation time, on HSE06's bands with spin–orbit coupling, as our own script fitted them to its levels and r²SCAN's", "program": "The DFT code and BoltzTraP2 26.3.1", "known_error": "In our only tests with gaps over 1 eV in r²SCAN, on three oxides and TiCoSb, whose gaps reach 2.2 eV, it fell short of all 14 measured coefficients, typically by a third."}, "notes": ["BoltzTraP2 interpolated the bands from 333 k-points that symmetry leaves distinct, and misses further points near the edges by about 1 meV.", "Each mass is that of one parabolic band with as many holes and the same conductivity or Seebeck coefficient.", "The values without an axis are for grains of all orientations side by side. In so low a symmetry the axes are the conductivity's principal ones, which are found anew at each doping and temperature.", "While one sign of carrier conducts, the coefficient depends on how the relaxation time changes with energy, and not on its length. The second set of values has scattering in proportion to the density of states, which in doped crystals missed measurements by more, nearly always falling short, and sometimes had the wrong sign.", "Doping only moves the Fermi level in the static crystal's bands, which is crude at 10²¹ per cm³. Phonon drag and polarons are left out, and whether the crystal can be so doped or so heated isn't calculated.", "The remaining notes are on the crystal's structure and ground state.", "The gap in r²SCAN is typically 20 to 30% too narrow, by our tests."], "caution": "Some of these results are doubtful; see the notes after them.", "values": {"net_doping_per_cm3": [1e+18, 1e+19, 1e+20, 1e+21], "seebeck_coefficient_microvolt_per_K": {"300 K": [704, 506, 309, 117], "600 K": [765, 566, 368, 171], "900 K": [803, 605, 407, 211]}, "seebeck_coefficient_with_scattering_by_density_of_states_microvolt_per_K": {"300 K": [610, 413, 231, 96], "600 K": [723, 525, 329, 145], "900 K": [774, 575, 378, 186]}, "seebeck_coefficient_by_axis_microvolt_per_K": {"best conducting": {"300 K": [698, 500, 304, 110], "600 K": [750, 552, 353, 154], "900 K": [783, 585, 387, 207]}, "second": {"300 K": [694, 496, 326, 128], "600 K": [779, 581, 383, 184], "900 K": [813, 615, 416, 199]}, "third": {"300 K": [723, 524, 301, 115], "600 K": [768, 570, 372, 180], "900 K": [818, 620, 422, 229]}}, "conductivity_over_relaxation_time_1e18_per_ohm_m_s": {"300 K": [0.012, 0.12, 1.1, 10], "600 K": [0.009, 0.09, 0.9, 8.2], "900 K": [0.0075, 0.075, 0.74, 6.9]}, "conductivity_over_relaxation_time_by_axis_1e18_per_ohm_m_s": {"best conducting": {"300 K": [0.015, 0.15, 1.5, 13], "600 K": [0.011, 0.11, 1.1, 9.5], "900 K": [0.0083, 0.083, 0.82, 7.5]}, "second": {"300 K": [0.0099, 0.099, 0.97, 9.5], "600 K": [0.0086, 0.086, 0.86, 8.1], "900 K": [0.0076, 0.076, 0.75, 7.0]}, "third": {"300 K": [0.0097, 0.097, 0.96, 8.2], "600 K": [0.0076, 0.076, 0.75, 6.8], "900 K": [0.0065, 0.065, 0.65, 6.1]}}, "fermi_level_below_the_valence_band_top_eV": {"300 K": [-0.14, -0.08, -0.02, 0.06], "600 K": [-0.34, -0.22, -0.1, 0.03], "900 K": [-0.56, -0.39, -0.21, -0.01]}, "conductivity_mass_in_electron_masses": {"300 K": [2.4, 2.4, 2.5, 2.8], "600 K": [3.1, 3.1, 3.1, 3.5], "900 K": [3.8, 3.8, 3.8, 4.1]}, "seebeck_mass_in_electron_masses": {"300 K": [5.1, 5.1, 5.1, 4.4], "600 K": [4.1, 4.1, 4.0, 3.7], "900 K": [3.7, 3.7, 3.7, 3.5]}, "highest_power_factor_over_relaxation_time_1e10_W_per_m_K2_s": {"300 K": 17, "600 K": 24, "900 K": 31}, "doping_at_that_power_factor_per_cm3": {"300 K": 5e+20, "600 K": 9e+20, "900 K": 1e+21}, "seebeck_coefficient_at_that_power_factor_microvolt_per_K": {"300 K": 178, "600 K": 184, "900 K": 211}, "gap_of_these_bands_eV": 3.79}, "structure": {"cell": {"a": 16.651, "b": 5.541, "c": 9.689, "beta": 125.02}, "sites": [["La", "4i", 0.1681, 0, 0.0008], ["Ta", "4i", 0.0846, 0, 0.2518], ["Ta", "4i", 0.2473, 0, 0.734], ["Ta", "4i", 0.424, 0, 0.26], ["O", "2a", 0, 0, 0], ["O", "2d", 0, 0.5, 0.5], ["O", "4i", 0.1656, 0, 0.4963], ["O", "4i", 0.3248, 0, 0.0004], ["O", "8j", 0.0091, 0.2406, 0.7673], ["O", "8j", 0.165, 0.2412, 0.233], ["O", "8j", 0.1734, 0.2495, 0.7703]], "relaxed_in": "r²SCAN", "starting_structure": "a calculated one from the Materials Project"}, "ground_state": {"method": "r²SCAN", "program": "dft", "energy_above_hull_meV_per_atom": 16, "magnetic_order": "none"}, "notes_on_the_results": {"notes": ["The bands are r²SCAN's, corrected by a fit to HSE06's own levels at 36 k-points. Near the edges the fit misses a point that is left out of it by about 4 meV, on average.", "The bands have a gap of 3.79 eV, against a gap of 2.81 eV in r²SCAN with spin–orbit coupling. HSE06 places f bands only roughly, so these results would be unreliable if the narrow f bands of La lay near a band edge, which this calculation doesn't tell.", "Within 0.3 eV of their top, the valence bands have maxima at the zone-boundary point k = (1, 0, 0) (one valley), at the zone-boundary point k = (1, 0, 0) (one valley, 0.10 eV lower), at a point near k = (0, 0.31, 0.5) (2 valleys, 0.17 eV lower) and at the zone-boundary point k = (1, 0, 0) (one valley, shared by 2 bands, 0.17 eV lower). Here k is in the reciprocal axes of the conventional cell. Valleys with a barrier of under 15 meV between them count as one.", "The highest power factor is sought among the dopings of 10¹⁷ to 10²¹ per cm³ that give the coefficient the carriers' own sign, and leave the Fermi level within 0.5 eV of the gap. At 900 K it is still rising at one of those limits.", "The remaining notes are on the crystal's structure and ground state.", "The crystal lies 16 meV per atom above another structure of this formula, one built by analogy with a form of PrTa₃O₉, in space group P2_1/m.", "Another structure of this formula, a measured one (COD 1540895) in space group Pnma, lies 12 meV per atom below the crystal."]}, "run_times": {"this_property": ["r²SCAN+SOC single point with band energies, 8 runs (26 atoms, 36 k-points): from 18 s (bands at 6 k-points) to 77 s (bands at 66 k-points) on 16 vCPUs (AMD EPYC), summing to 6.7 min.", "Gaussian-process model of a hybrid's correction to the bands, 3 runs: 2 to 3 s each on 4 vCPUs (Intel Xeon), summing to 8 s.", "HSE06+SOC single point with band energies, 4 runs (26 atoms, 12 k-points, light settings): from 64 s to 1.8 min (both of those: bands at 9 k-points) on 32 vCPUs, summing to 6.2 min.", "BoltzTraP2, band interpolation and Boltzmann transport (26 atoms, 18 bands, 333 irreducible k-points): 5 s on 4 vCPUs (Intel Xeon).", "BoltzTraP2, band interpolation and search for valleys (26 atoms, 18 bands, 333 irreducible k-points): 4 s on 4 vCPUs (AMD EPYC).", "Together these used 5.1 vCPU-hours."]}}